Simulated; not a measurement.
{"formula": "In4SnGeS8", "space_group": "R3m", "property": "band gap", "method": {"name": "HSE06, without phonons or spin–orbit coupling, but for the values that name the coupling", "program": "dft", "known_error": "In our tests HSE06 closed several narrow gaps, of up to 0.3 eV, and an optical one of 0.75 eV. A zero can also be false where the real crystal has a lower symmetry."}, "notes": ["The calculation keeps the crystal's symmetry, so it could miss a gap that needs orbitals or charges to order, or atoms to pair."], "structure": {"cell": {"a": 7.689, "c": 19.834}, "sites": [["In", "3a", 0, 0, 0], ["In", "9b", 0.164, 0.836, 0.4553], ["Sn", "3a", 0, 0, 0.6156], ["Ge", "3a", 0, 0, 0.2421], ["S", "3a", 0, 0, 0.3877], ["S", "3a", 0, 0, 0.8639], ["S", "9b", 0.1571, 0.8429, 0.7102], ["S", "9b", 0.1653, 0.8347, 0.1924]], "relaxed_in": "r²SCAN+rVV10", "starting_structure": "a calculated one from the Alexandria database"}, "values": {"band_gap_eV": 0.0, "band_gap_with_spin_orbit_eV": 0.0}, "ground_state": {"method": "r²SCAN+rVV10", "program": "dft", "energy_above_hull_meV_per_atom": 108, "band_gap_eV": 0.0, "band_gap_with_spin_orbit_eV": 0.0, "magnetic_order": "none"}, "notes_on_the_results": {"notes": ["When HSE06 is made self-consistent with spin–orbit coupling, there is still no gap."]}, "run_times": {"this_property": ["HSE06 single point with band energies (14 atoms, 4×4×4 k-mesh, bands at 2 k-points): 51 s on 16 vCPUs (AMD EPYC).", "r²SCAN+SOC single point with band energies (14 atoms, 108 k-points, with a search for the band edges over many further k-points): 46 s on 16 vCPUs (AMD EPYC).", "HSE06+SOC single point with band energies (14 atoms, 4×4×4 k-mesh, bands at 2 k-points): 5.6 min on 32 vCPUs (AMD EPYC).", "r²SCAN single point (14 atoms, 3×3×3 k-mesh): 9 s on 4 vCPUs (AMD EPYC).", "r²SCAN single point (14 atoms, 320 k-points): 10 s on 16 vCPUs (AMD EPYC).", "r²SCAN single point with band energies (14 atoms, 5×5×5 k-mesh, bands at 90 k-points): 15 s on 16 vCPUs (AMD EPYC).", "Together these used 3.5 vCPU-hours."]}}